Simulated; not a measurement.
{"formula": "IrPtZnGa", "space_group": "Pmmm", "property": "Bader charges", "method": {"name": "r²SCAN, with Bader's analysis of the density", "program": "our DFT code", "known_error": "In our tests on over 100 crystals, our DFT code's and VASP's mean charges of an element differed by 0.01 e in the median, and by about 0.3 e at most, in perchlorates, where our DFT code's match a calculation with all the electrons."}, "notes": ["A Bader charge is not an oxidation state: in a salt it's usually smaller, and in an alloy it also counts how the atoms share the space.", "Our own script averages the atoms' charges, and gives any maximum of the density on a bond between two like atoms of a non-metal or metalloid to those atoms.", "Electrons between the atoms, as in an electride, count as an atom's unless the density has a maximum there.", "The values leave out spin–orbit coupling."], "values": {"mean_charges_e": {"Ir": -0.73, "Pt": -0.79, "Zn": 0.68, "Ga": 0.84}, "mean_basin_volumes_Å3": {"Ir": 18.1, "Pt": 18.0, "Zn": 9.7, "Ga": 10.3}}, "structure": {"cell": {"a": 3.353, "b": 4.06, "c": 4.119}, "sites": [["Ir", "1a", 0, 0, 0], ["Pt", "1g", 0, 0.5, 0.5], ["Zn", "1d", 0.5, 0, 0.5], ["Ga", "1f", 0.5, 0.5, 0]], "relaxed_in": "r²SCAN", "starting_structure": "a calculated one from the Alexandria database"}, "ground_state": {"method": "r²SCAN", "program": "our DFT code", "energy_above_hull_meV_per_atom": 48, "magnetic_order": "none"}, "run_times": {"this_property": ["Our DFT code, r²SCAN single point with Bader charges (4 atoms, 3,696 k-points): 30 s on 4 vCPUs (AMD EPYC)."]}}